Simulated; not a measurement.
{"formula": "Ba3CaP2N6", "space_group": "P-3m1", "property": "point defect", "of": {"defect": "N vacancy"}, "method": {"name": "r²SCAN supercell at one k-point, searched from several starting structures in PBEsol, corrected for its size, and set against HSE06's band edges", "program": "VASP 6.6.1, with our DFT code for the band edges and the permittivity, and pydefect 0.10.1 for the correction", "known_error": "Seven anion vacancies' levels were 0.6 eV from measured ones on average; formation energies were 0.5 eV off for Schottky and Frenkel pairs, nearly all in halides, and a like calculation of neutral oxygen vacancies was 0.8 eV off."}, "caution": "Some of these results are doubtful; see the notes after them.", "values": {"stable_charges": null, "transition_levels": null, "formation_energy_with_fermi_level_at_valence_band_top_eV": null, "formation_energy_with_fermi_level_in_mid_gap_eV": null}, "structure": {"cell": {"a": 6.016, "c": 7.091}, "sites": [["Ba", "1a", 0, 0, 0], ["Ba", "2d", "1/3", "2/3", 0.2985], ["Ca", "1b", 0, 0, 0.5], ["P", "2d", "1/3", "2/3", 0.7315], ["N", "6i", 0.182, 0.818, 0.7205]], "relaxed_in": "r²SCAN", "starting_structure": "a calculated one from the Alexandria database"}, "ground_state": {"method": "r²SCAN", "program": "our DFT code", "energy_above_hull_meV_per_atom": 61, "magnetic_order": "none"}, "notes_on_the_results": {"notes": ["Charges from +3 to +1 were calculated, in a supercell of 72 atoms whose images lie 10.4 Å apart. There, at one mean-value k-point, away from Γ, VASP relaxed two defect structures with PBEsol, and then, with r²SCAN, the best at each charge that the defect held. A relaxation stops, often at its first step in the second functional, once it is predicted to gain under 4 meV more in the first or 8 meV in the second, and that gain is counted. One that runs out of steps may have up to 50 meV left. The size correction (after Kumagai and Oba) uses a static permittivity of 11.8 to 18.5 by axis.", "The band edges are HSE06's, by our DFT code, 1.6 eV apart. Aligned by the mean electrostatic potential, HSE06's valence-band top lies 0.54 eV below r²SCAN's, and its conduction-band bottom 0.27 eV above r²SCAN's, whose gap is 0.83 eV with the supercell's settings. Unless it is said below, a deep level stays put while those edges move, so its depth changes by that edge's shift.", "The defect's levels aren't settled, since at a charge of +1 the whole cell rearranged. Started from the same rearrangement, the perfect supercell falls by 0.71 eV in PBEsol, so at the search's rough settings the crystal itself isn't stable.", "These further numbers aren't settled. A state at a charge of +1 isn't counted, since the whole cell rearranged. r²SCAN has only that state, and so no level. The formation energy in mid-gap is then −1.08 eV, under the conditions of growth that favour the defect most.", "The remaining notes are on the crystal's structure and ground state.", "At its size, the gap in r²SCAN is typically 20 to 40% too narrow, by our tests, and can be under half the real one."]}, "run_times": {"this_property": ["Our DFT code, r²SCAN single point (12 atoms, 4×4×4 k-mesh): 9 s on 4 vCPUs (Intel Xeon).", "Our DFT code, HSE06 single point (12 atoms, 100 k-points): 19 s on 16 vCPUs (AMD EPYC).", "Our DFT code, r²SCAN single point with band energies (12 atoms, 100 k-points, bands at 4 k-points): 10 s on 4 vCPUs (Intel Xeon).", "Our DFT code, r²SCAN DFPT Γ-point phonons, permittivity and Born charges with their ground state (12 atoms, 5×5×5 k-mesh, further k-points of its own for the field's response): 19 s on 16 vCPUs (AMD EPYC).", "pydefect, finite-size charge corrections, 3 runs: 2 s each on 4 vCPUs (AMD EPYC), summing to 6 s.", "Its runs, timed or not, include those on the perfect crystal, and any on an element, but not those behind its hull of competing phases."]}}